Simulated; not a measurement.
{"formula": "BiInS", "space_group": "C2/m", "property": "surface energy and band edges", "of": {"face": "(4 0 -1)", "termination": "Bi, with InS at 0.79 Å beneath it as cut"}, "method": {"name": "r²SCAN+rVV10 on a slab, with HSE06 for the band edges that are marked so", "program": "dft", "known_error": "In our tests on ten faces, ionisation energies were on average 0.4 eV off in HSE06 and 0.8 in r²SCAN, and up to 1.1 and 1.7 too low (MgO), and seven faces' affinities 0.3 and 0.4 eV off on average, and up to 0.9 and 1.2; the surface energy is untested."}, "notes": ["Layers, chains or molecules can stay where the learned potential left them, with forces under the limit, so the outer atoms' moves are unsure.", "The cut breaks 3.5 In–S (2.59 Å) bonds per nm², for the two new faces together.", "The slab is bare and stoichiometric. A learned potential (PET-OMat) chose its cut and starting positions, from which r²SCAN+rVV10 relaxed it, with its middle held. A reconstruction may have been missed.", "The remaining notes are on the crystal's structure and ground state.", "The ground state's two gaps alone don't show whether spin–orbit coupling has inverted the bands.", "Without spin–orbit coupling, the gap in r²SCAN+rVV10 of a compound of Pb, Bi or Po can be far wider than the real one, as it is in PbTe and Bi₂Te₃.", "With spin–orbit coupling a gap in r²SCAN+rVV10 is usually too narrow, unless the bands are inverted, so it needn't be nearer the real one than the gap without."], "caution": "Some of these results are doubtful; see the notes after them.", "structure": {"cell": {"a": 12.484, "b": 4.084, "c": 7.803, "beta": 115.59}, "sites": [["Bi", "4i", 0.1512, 0, 0.4435], ["In", "4i", 0.1706, 0, 0.0924], ["S", "4i", 0.3873, 0, 0.1292]], "relaxed_in": "r²SCAN+rVV10", "starting_structure": "a calculated one from the Alexandria database", "slab": {"atoms": 42, "thickness_A": 21.8, "surface_cell": {"a": 4.08, "b": 14.23, "gamma": 81.7}}}, "values": {"surface_energy_J_per_m2": 0.37, "ionisation_energy_eV": 5.03, "electron_affinity_eV": 4.29, "ionisation_energy_hse06_eV": 5.13, "electron_affinity_hse06_eV": 4.17, "gap_at_face_eV": 0.74, "tensile_surface_stress_averaged_over_directions_N_per_m": 0.4, "outer_atoms_move_out_from_slab_middle_A": {"Bi": -0.07}}, "ground_state": {"method": "r²SCAN+rVV10", "program": "dft", "energy_above_hull_meV_per_atom": 50, "magnetic_order": "none"}, "notes_on_the_results": {"notes": ["The values leave out spin–orbit coupling, which takes the crystal's gap from 0.74 to 0.28 eV, and can move both band edges. If it inverts the bands, the real face may have states that cross the gap.", "The remaining notes are on the crystal's structure and ground state.", "The crystal lies 50 meV per atom above another structure of this formula, one built by analogy with a form of BiInTe, in space group Pnma."]}, "run_times": {"this_property": ["The learned potential PET-OMat, first guess at the structure, which DFT may not use (6 atoms): 7 s on 4 vCPUs (Intel Xeon).", "The learned potential PET-OMat, screening and relaxations of candidate slabs, 2 runs (at most 128 atoms): 52 s (1 face) and 6.9 min (14 faces) on 16 vCPUs.", "r²SCAN+rVV10 relaxation in a fixed cell, 4 runs (cell with vacuum): from 9 s (18 atoms, 18 k-points, 4 steps) to 60 s (42 atoms, 12 k-points, 5 steps) on 16 vCPUs (AMD EPYC), summing to 2.1 min.", "r²SCAN+rVV10 single point, 4 runs: from 7 s (6 atoms, 154 k-points) to 24 s (18 atoms, 12 k-points, cell with vacuum) on 4 vCPUs, summing to 75 s.", "r²SCAN+rVV10 single point, 4 runs (cell with vacuum): from 16 s (30 atoms, 8 k-points) to 34 s (42 atoms, 14 k-points) on 16 vCPUs (AMD EPYC), summing to 97 s.", "r²SCAN+rVV10 single point with band energies, 2 runs (cell with vacuum): 31 s (24 atoms, 28 k-points, bands at 26 k-points) and 72 s (42 atoms, 14 k-points, bands at 24 k-points) on 16 vCPUs (AMD EPYC).", "r²SCAN+rVV10 single point with band energies, 2 runs (6 atoms, 108 k-points, bands at 1 k-point): 10 s each on 4 vCPUs (AMD EPYC).", "HSE06 single point with band energies (6 atoms, 108 k-points, bands at 4 k-points): 22 s on 16 vCPUs (AMD EPYC).", "HSE06 single point, 2 runs (cell with vacuum): 5.7 min (18 atoms, 12 k-points) and 28 min (30 atoms, 8 k-points) on 16 vCPUs (AMD EPYC).", "Together these used 13 vCPU-hours.", "These runs were for 2 cuts of its faces together."]}}